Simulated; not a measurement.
{"formula": "K2IBr", "space_group": "R-3m", "property": "effective masses", "method": {"name": "r²SCAN+rVV10 without spin–orbit coupling or phonons, as the bare bands' conductivity masses, averaged over each edge's carriers at 300 K", "program": "The DFT code and BoltzTraP2 26.3.1", "known_error": "In our tests against HSE06 with spin–orbit coupling, r²SCAN's mean masses were 8% off for the electrons of 12 semiconductors and 13% off for the holes of nine, which were mostly too light."}, "notes": ["A carrier's mass is the harmonic mean over directions.", "The distance to the next band is the least at one k-point, among the states within 0.1 eV of the edge.", "Spin–orbit coupling on its heavy atoms can change the masses markedly.", "Spin–orbit coupling splits a degenerate valence top, and can make the holes' density-of-states mass lighter.", "The remaining notes are on the crystal's structure and ground state.", "The gap of a halide in r²SCAN+rVV10 is typically 25 to 35% too narrow, by our tests.", "With spin–orbit coupling a gap in r²SCAN+rVV10 is usually too narrow, so it needn't be nearer the real one than the gap without."], "structure": {"cell": {"a": 4.785, "c": 23.492}, "sites": [["K", "6c", 0, 0, 0.2439], ["I", "3a", 0, 0, 0], ["Br", "3b", 0, 0, 0.5]], "relaxed_in": "r²SCAN+rVV10", "starting_structure": "a calculated one from the Alexandria database"}, "values": {"electron_mass_mₑ": 0.37, "electron_masses_by_direction_mₑ": {"in the ab plane": 0.38, "along c": 0.36}, "electron_density_of_states_mass_mₑ": 0.37, "effective_density_of_conduction_states_at_300_K_per_cm3": 5.6e+18, "conduction_bottom_at": "Γ", "distance_to_the_next_conduction_band_eV": 1.67, "hole_mass_mₑ": 2.8, "hole_masses_by_direction_mₑ": {"in the ab plane": 1.9, "along c": 22}, "hole_density_of_states_mass_mₑ": 4.9, "effective_density_of_valence_states_at_300_K_per_cm3": 2.8e+20, "valence_top_at": "Γ", "distance_to_the_next_valence_band_eV": 0.0}, "ground_state": {"method": "r²SCAN+rVV10", "program": "dft", "energy_above_hull_meV_per_atom": 6, "magnetic_order": "none"}, "notes_on_the_results": {"notes": ["Two bands meet at the valence top, to within 5 meV."]}, "run_times": {"this_property": ["r²SCAN+rVV10 single point with band energies, 4 runs (4 atoms, 64 k-points): from 5 s (bands at 48 k-points) to 21 s (bands at 206 k-points) on 4 vCPUs, summing to 47 s.", "r²SCAN+rVV10 single point with band energies, 2 runs (4 atoms, 64 k-points, bands at 320 k-points): 5 to 7 s each on 16 vCPUs (Intel Xeon).", "BoltzTraP2, band interpolation and Boltzmann transport (4 atoms, 4 bands, 373 irreducible k-points): 20 s on 4 vCPUs (AMD EPYC).", "Together these used 7.7 vCPU-minutes."]}}